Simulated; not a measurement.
{"material": "amorphous As₂₅Se₇₀S₅", "family": "selector and phase-change alloys", "design": {"base": "Se", "second": "As", "second_percent": 25, "third": "S", "third_percent": 5, "fourth": null, "fourth_percent": 0}, "nominal_atomic_percent": {"As": 25.0, "S": 5.0, "Se": 70.0}, "method": "One cell of this glass, which learned potentials quenched from the melt and DFT then relaxed. One cell's values scatter about the glass's. The melts were cooled under a load, which was chosen to bring six trial glasses near their measured densities. So fast a quench leaves more disorder than a real glass has, and the composition may really crystallise or unmix. VASP then calculated the cells in r²SCAN+rVV10 at one k-point, without spin. A cell counts as relaxed if no force is over 0.15 eV/Å. A learned potential proposes how the ions follow a strain or a field, and directions in which it slides are pinned. That can leave one cell's modulus a fifth too high. The moduli are Voigt's averages, an upper bound. Neighbours are counted within 0.4 Å of the sum of their covalent radii but not across four-membered rings, and their means are over the atoms. The mean bond length averages each kind of bond's median. The formation energy is from the elements' crystals and molecules, whose runs had their own cutoff and k-meshes, with no correction. The electrons' responses are plain r²SCAN's. The spectrum is of independent electrons on a finer mesh, with the empty bands raised by HSE06's shift. Tauc's line is fitted where α is 100,000 to 400,000 per cm. The index is at 1550 nm, from that spectrum alone. The index leaves out the defects' absorption, below the Tauc gap or under 0.25 eV in r²SCAN. A nearly gapless cell's index can be a fifth from the others'.", "check_against_measurements": {"summary": "Against measurements on chalcogenide films and glasses, this method's mean error, and its root-mean-square error in a change, were: density 3% low and 4% (32 cases, and 1 with no value); Young's modulus 14% low and 20% (32 cases); index 7% high and 11% (18 cases); dielectric constant κ 4% high and 24% (8 cases, and 2 with no value); Tauc gap 22% low and 29% (27 cases). Over amorphous materials of all sorts, they were 1% high and 2% for 50 bond lengths, and 1% high and 13% for 53 coordination numbers. Between like materials the Tauc gap did no better than predicting no change. There were too few cases to judge dielectric constant κ. No formation energy or thermal conductivity was compared.", "properties": {"density": {"bar": "met", "least_change_taken_as_resolved": "10%"}, "Young's modulus": {"bar": "missed, with an error in a change of 20%, against a bar of 13% and 44% for predicting no change", "least_change_taken_as_resolved": "22%"}, "refractive index": {"bar": "missed, with an error in a change of 11%, against a bar of 3.5% and 22% for predicting no change", "least_change_taken_as_resolved": "13%"}, "mean bond length": {"bar": "missed, with an error in a change of 2.7% among films, against a bar of 2% and 22% for predicting no change", "least_change_taken_as_resolved": "4%"}, "mean coordination number": {"bar": "missed, with an error in a change of 13% (15% among films), against a bar of 10% and 69% for predicting no change", "least_change_taken_as_resolved": "17%"}}, "failed": {"Tauc gap, between like materials": "an error in a change of 29%, against a bar of 9% and 24% for predicting no change"}}, "atoms_in_the_cell": {"As": 24, "S": 5, "Se": 68}, "density_g_per_cm3": 4.172, "youngs_modulus_gpa": 11.031, "mean_coordination": 2.247, "mean_bond_length_angstrom": 2.387, "formation_energy_ev_per_atom": 0.004, "bulk_modulus_gpa": 11.079, "shear_modulus_gpa": 4.135, "failures": [], "structure_from_the_learned_potential": {"cubic_cell_side_angstrom": 14.196, "positions_angstrom": {"As": [[0.326, 4.035, 6.082], [2.287, 7.012, 1.752], [8.053, 1.762, 0.044], [8.141, 5.846, 8.744], [10.864, 4.46, 10.588], [6.283, 12.718, 6.822], [11.135, 1.175, 12.11], [2.488, 10.17, 3.228], [1.839, 2.571, 3.19], [4.704, 12.591, 10.966], [13.763, 10.911, 11.032], [6.835, 5.189, 4.417], [4.456, 2.15, 0.816], [4.106, 9.515, 6.012], [10.876, 7.564, 3.31], [11.349, 12.784, 5.272], [8.745, 0.783, 5.945], [6.94, 12.345, 13.364], [10.268, 10.801, 7.991], [14.169, 5.175, 9.415], [10.308, 4.312, 13.932], [4.694, 5.033, 10.229], [3.596, 1.371, 11.551], [10.626, 7.875, 10.303]], "S": [[7.922, 10.58, 12.322], [1.228, 3.391, 1.141], [3.829, 5.752, 0.685], [11.276, 4.502, 1.751], [9.503, 7.672, 5.102]], "Se": [[12.26, 4.384, 12.561], [3.57, 13.941, 4.882], [5.506, 10.665, 9.776], [0.551, 6.786, 0.063], [9.338, 6.521, 13.631], [2.508, 7.325, 11.101], [12.16, 9.609, 3.723], [12.859, 6.73, 4.38], [1.508, 10.665, 12.449], [9.052, 10.37, 2.215], [0.409, 12.046, 14.038], [8.757, 2.0, 2.364], [6.84, 10.059, 1.472], [6.334, 6.682, 7.35], [5.909, 0.052, 4.966], [3.229, 9.159, 1.172], [8.237, 7.839, 10.11], [8.964, 12.759, 2.669], [2.988, 0.259, 0.445], [0.482, 12.889, 10.068], [4.416, 5.431, 7.889], [3.474, 0.087, 8.419], [9.607, 14.181, 13.607], [10.943, 7.948, 12.734], [4.848, 7.161, 11.315], [4.778, 3.057, 12.791], [0.504, 6.124, 7.268], [13.297, 9.226, 1.691], [2.411, 8.31, 4.781], [12.494, 4.418, 4.849], [11.048, 13.396, 10.721], [7.005, 4.7, 1.969], [0.133, 9.079, 9.518], [12.401, 3.559, 8.987], [11.244, 13.204, 2.872], [1.767, 3.592, 9.129], [13.854, 1.787, 3.868], [11.561, 9.001, 7.019], [2.668, 1.19, 6.48], [4.687, 10.788, 4.058], [12.683, 13.709, 9.085], [9.54, 2.468, 10.866], [0.888, 1.409, 0.266], [5.724, 6.625, 1.486], [11.068, 2.328, 2.211], [10.635, 10.28, 10.296], [0.226, 13.689, 3.43], [2.76, 11.112, 7.261], [1.981, 4.636, 4.402], [1.387, 2.29, 11.073], [12.623, 10.866, 0.146], [8.101, 9.808, 7.585], [6.22, 0.509, 1.088], [7.05, 8.993, 13.595], [7.729, 11.144, 5.649], [13.701, 9.896, 7.408], [3.314, 10.003, 9.26], [6.805, 13.701, 11.36], [6.99, 4.385, 10.243], [11.147, 0.798, 6.225], [8.928, 4.375, 5.214], [4.595, 11.741, 13.211], [1.569, 5.666, 12.484], [4.765, 1.752, 9.477], [8.174, 2.91, 6.885], [7.531, 7.539, 4.136], [13.767, 12.659, 5.429], [8.017, 13.957, 7.983]]}}, "structure_relaxed_by_dft": {"cubic_cell_side_angstrom": 14.288, "positions_angstrom": {"As": [[0.235, 4.068, 6.101], [2.366, 6.971, 1.778], [8.06, 1.804, 0.181], [8.112, 5.918, 8.934], [10.892, 4.41, 10.553], [6.277, 13.028, 7.192], [11.103, 1.219, 12.317], [2.507, 10.217, 3.163], [1.901, 2.591, 3.279], [4.658, 12.604, 11.135], [13.967, 10.956, 10.98], [6.932, 5.181, 4.327], [4.414, 2.124, 0.766], [4.236, 9.603, 5.929], [10.938, 7.693, 3.378], [11.413, 12.864, 5.134], [8.857, 0.837, 5.972], [7.014, 12.419, 13.469], [10.397, 10.915, 8.026], [14.248, 5.08, 9.465], [10.43, 4.341, 13.938], [4.597, 5.088, 10.247], [3.659, 1.423, 11.609], [10.644, 7.953, 10.371]], "S": [[7.984, 10.716, 12.316], [1.345, 3.331, 1.147], [3.906, 5.767, 0.605], [11.447, 4.468, 1.661], [9.477, 7.809, 5.13]], "Se": [[12.341, 4.438, 12.502], [3.606, 14.022, 5.014], [5.507, 10.728, 9.877], [0.558, 6.71, 0.136], [9.56, 6.637, 13.762], [2.392, 7.284, 11.163], [12.343, 9.668, 3.747], [12.938, 6.807, 4.388], [1.591, 10.687, 12.444], [8.703, 10.493, 2.689], [0.487, 12.043, 14.038], [8.857, 2.064, 2.481], [6.786, 10.127, 1.381], [6.286, 7.05, 7.759], [5.921, 0.096, 5.185], [3.183, 9.136, 1.116], [8.262, 7.816, 10.413], [8.943, 12.885, 2.782], [3.017, 0.211, 0.315], [0.511, 12.955, 9.981], [4.542, 5.539, 7.867], [3.321, 0.156, 8.55], [9.548, 0.007, 13.766], [11.188, 7.953, 12.798], [4.744, 7.212, 11.355], [4.874, 3.086, 12.872], [0.49, 6.113, 7.35], [13.419, 9.208, 1.691], [2.486, 8.369, 4.732], [12.556, 4.479, 4.796], [11.24, 13.427, 11.064], [7.127, 4.715, 1.906], [0.205, 9.112, 9.426], [12.47, 3.501, 8.977], [11.267, 13.231, 2.735], [1.733, 3.498, 9.149], [13.979, 1.787, 3.819], [11.631, 9.083, 7.031], [2.617, 1.209, 6.569], [4.717, 10.897, 3.965], [12.685, 13.784, 9.27], [9.568, 2.414, 10.899], [0.866, 1.373, 0.344], [5.811, 6.632, 1.384], [11.168, 2.329, 2.184], [10.718, 10.354, 10.344], [0.197, 13.789, 3.335], [2.931, 11.209, 7.214], [1.988, 4.663, 4.516], [1.416, 2.323, 11.182], [12.808, 10.831, 0.093], [8.175, 9.992, 7.82], [6.239, 0.518, 1.14], [7.325, 9.061, 13.64], [7.441, 11.258, 5.972], [13.787, 9.957, 7.361], [3.351, 10.046, 9.214], [6.747, 13.789, 11.48], [6.902, 4.399, 10.332], [11.268, 0.796, 6.097], [9.059, 4.52, 5.221], [4.67, 11.713, 13.376], [1.549, 5.63, 12.609], [4.794, 1.772, 9.506], [8.432, 3.017, 6.908], [7.557, 7.572, 4.085], [13.841, 12.713, 5.316], [8.211, 14.191, 8.089]]}}, "run_times": ["melt and quench on a learned NEP in LAMMPS, and an anneal on PET-MAD-S 1.6, 6 runs (97 to 103 atoms): 1,001 to 1,097 s each on 4 vCPUs (AMD EPYC).", "r²SCAN+rVV10 relaxation in VASP, 6 runs (97 to 103 atoms): 524 to 3,415 s each on 16 vCPUs (AMD EPYC, Intel Xeon).", "r²SCAN response to a field in VASP, 3 runs (97 to 103 atoms): 1,713 to 5,570 s each on 16 vCPUs (AMD EPYC, Intel Xeon).", "r²SCAN+rVV10 force constants in VASP, 3 runs (97 to 103 atoms): 441 to 1,186 s each on 16 vCPUs (AMD EPYC).", "r²SCAN+rVV10 elastic constants in VASP, 6 runs (97 to 103 atoms): 703 to 2,209 s each on 16 vCPUs (AMD EPYC, Intel Xeon).", "HSE06 levels in VASP, 4 runs (97 to 103 atoms): 196 to 331 s each on 16 vCPUs (AMD EPYC, Intel Xeon).", "r²SCAN optical spectrum in VASP, 4 runs (97 to 103 atoms): 362 to 1,007 s each on 16 vCPUs (AMD EPYC, Intel Xeon).", "r²SCAN response to a field in VASP, with no result: 171 s on 16 vCPUs (AMD EPYC)."]}